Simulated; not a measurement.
{"material": "amorphous Y₀.₇Si₀.₃O₁.₄₁N₀.₁₆ on SiGe₃", "family": "amorphous insulators on silicon, germanium and other cubic channels", "design": {"channel": "SiGe3", "host": "Y", "guest": "Si", "share": 0.3, "nitrogen": 0.1}, "what": "one cell of amorphous Y₀.₇Si₀.₃O₁.₄₁N₀.₁₆", "formula": "Y28N6O57Si12", "method": "Quenched from the melt with the learned potential PET-MAD, which also gave the vibrations, and relaxed with its cell in r²SCAN (our DFT code). The gap with vibrations is from one snapshot, so its difference from the gap at rest is noisy. A gap is at Γ. It passes over one filled level for every 20 anions, and up to as many empty ones that are spread over fewer than ten atoms. The optical permittivity is from r²SCAN in VASP.", "check_against_measurements": {"summary": "This method failed its check, against internal photoemission from one group on 12 channels and photoemission from seven groups on silicon. Between channels, a change in the insulator's conduction edge over the channel's valence edge was 0.68 eV off (root mean square), where 0.5 was allowed and predicting no change gives 0.70. A change of insulator was 0.69 eV off for electrons, against 0.64, and 0.87 for holes, against 0.92. Without silica, both were about twice as far off as predicting no change. Against internal photoemission, the conduction edges of insulators other than silica lay 0.5 eV too low on silicon, on average, and 0.5 eV too high on germanium. Barriers for holes were 0.7 eV too high on average, and Al₂O₃'s and HfO₂'s on silicon 0.9 to 2.3 eV too high. Nine of the alloy channels weren't compared, SiGe among them. The channel's gap, which the barrier for electrons subtracts, is unchecked, as are the density, the permittivity and the bonds.", "properties": {}}, "caveats": ["By our own rule, a cell is partly crystallised if its cations' strongest Bragg peak is over half a perfect crystal's. Glassy ones have 0.15 to 0.4 of it, and some lie between.", "The hybrid's gaps of these glasses can miss those of real films by about 2 eV either way. Silica's is 9.9 eV against a measured 8.9 (Afanas'ev and Stesmans, 2000)."], "quench_ps": 13.8, "partly_crystallised": false, "density_g_cm3": 4.446, "optical_permittivity_zz": 3.608, "gap_ev": {"r2scan": 3.898, "hse06": 4.726, "dielectric_dependent_pbe0": 5.685, "dielectric_dependent_pbe0_with_vibrations": 5.487}, "cations": {"Si": {"anions_around": 4.0, "median_bond_angstrom": 1.648}, "Y": {"anions_around": 6.571, "median_bond_angstrom": 2.346}}, "largest_force_left_ev_angstrom": 0.038, "structure_from_learned_potential": {"lattice_angstrom": [[11.284, 0.0, 0.0], [0.0, 11.284, 0.0], [0.0, 0.0, 11.284]], "sites_fractional": [["O", 0.1544, 0.8957, 0.8844], ["O", 0.3403, 0.3889, 0.8166], ["Y", 0.615, 0.1256, 0.9384], ["O", 0.6105, 0.929, 0.9126], ["Y", 0.0437, 0.2966, 0.2265], ["Y", 0.0167, 0.6875, 0.1465], ["N", 0.0305, 0.6195, 0.3559], ["Y", 0.2814, 0.729, 0.7026], ["O", 0.4268, 0.7376, 0.5728], ["O", 0.0855, 0.4091, 0.0698], ["Si", 0.6181, 0.1119, 0.4247], ["O", 0.8024, 0.7469, 0.8831], ["Y", 0.7794, 0.8797, 0.0264], ["O", 0.6201, 0.6023, 0.5922], ["O", 0.713, 0.5833, 0.034], ["Si", 0.2794, 0.1441, 0.097], ["Si", 0.2583, 0.9462, 0.4831], ["Y", 0.0061, 0.744, 0.8386], ["O", 0.3917, 0.4683, 0.162], ["Y", 0.8457, 0.2444, 0.4738], ["O", 0.7249, 0.3632, 0.5708], ["Y", 0.3077, 0.2108, 0.4236], ["Y", 0.7797, 0.9014, 0.6381], ["Si", 0.408, 0.2791, 0.8971], ["O", 0.7954, 0.5869, 0.4312], ["O", 0.1173, 0.8708, 0.2006], ["O", 0.6249, 0.994, 0.336], ["O", 0.4788, 0.3915, 0.6188], ["N", 0.1718, 0.0685, 0.4625], ["N", 0.8275, 0.0751, 0.0119], ["Y", 0.7235, 0.8159, 0.3266], ["N", 0.6727, 0.2282, 0.3451], ["O", 0.511, 0.5932, 0.3187], ["Si", 0.5658, 0.7347, 0.5855], ["N", 0.3126, 0.0117, 0.0372], ["O", 0.9766, 0.3438, 0.8683], ["O", 0.1379, 0.1481, 0.1352], ["O", 0.4387, 0.3784, 0.3658], ["O", 0.1654, 0.8337, 0.4504], ["O", 0.9341, 0.1533, 0.3098], ["Y", 0.5274, 0.6449, 0.1179], ["Y", 0.5854, 0.2274, 0.6559], ["Si", 0.7191, 0.6329, 0.8952], ["Si", 0.3467, 0.4146, 0.6663], ["O", 0.9626, 0.1896, 0.6271], ["O", 0.1914, 0.654, 0.8702], ["O", 0.0047, 0.4673, 0.6044], ["Y", 0.5262, 0.2928, 0.1893], ["O", 0.7161, 0.184, 0.7879], ["Y", 0.7702, 0.1003, 0.2085], ["Y", 0.0704, 0.0078, 0.6476], ["O", 0.2864, 0.568, 0.3609], ["O", 0.9218, 0.398, 0.3556], ["O", 0.7443, 0.5224, 0.8148], ["O", 0.4903, 0.1432, 0.4876], ["O", 0.3967, 0.6308, 0.987], ["O", 0.8561, 0.3889, 0.0661], ["O", 0.2797, 0.942, 0.6294], ["Y", 0.0849, 0.3103, 0.7063], ["Si", 0.9728, 0.4325, 0.9818], ["O", 0.9665, 0.8224, 0.0196], ["O", 0.5861, 0.6949, 0.8983], ["O", 0.8663, 0.7198, 0.6558], ["Si", 0.3979, 0.5026, 0.3016], ["O", 0.6511, 0.8139, 0.5005], ["O", 0.5853, 0.1129, 0.1285], ["Y", 0.0755, 0.9803, 0.0368], ["O", 0.5207, 0.3103, 0.9826], ["Si", 0.9034, 0.541, 0.3479], ["Y", 0.9998, 0.7366, 0.5208], ["O", 0.7074, 0.0915, 0.542], ["Y", 0.603, 0.463, 0.4547], ["O", 0.8538, 0.5726, 0.209], ["O", 0.643, 0.8055, 0.1572], ["O", 0.9129, 0.9694, 0.76], ["O", 0.1368, 0.1308, 0.7858], ["Y", 0.1497, 0.4802, 0.4691], ["O", 0.3989, 0.7941, 0.1678], ["O", 0.3569, 0.9282, 0.3772], ["Y", 0.4598, 0.972, 0.2071], ["O", 0.9223, 0.9123, 0.4946], ["Y", 0.8908, 0.1487, 0.8384], ["O", 0.8553, 0.9186, 0.2337], ["O", 0.6025, 0.8178, 0.7079], ["O", 0.1969, 0.6537, 0.125], ["O", 0.9688, 0.5743, 0.9651], ["O", 0.174, 0.3323, 0.3543], ["Y", 0.2873, 0.7885, 0.0001], ["Y", 0.8117, 0.5314, 0.6406], ["Y", 0.0287, 0.982, 0.3408], ["Si", 0.5476, 0.8223, 0.8416], ["O", 0.3002, 0.2561, 0.9988], ["Si", 0.7683, 0.487, 0.1256], ["O", 0.3594, 0.1685, 0.2198], ["O", 0.2787, 0.5372, 0.637], ["O", 0.2551, 0.3208, 0.5971], ["O", 0.6582, 0.4391, 0.1972], ["Y", 0.2584, 0.51, 0.0018], ["Y", 0.3035, 0.028, 0.8219], ["O", 0.1006, 0.7831, 0.6716], ["Y", 0.2588, 0.7527, 0.296], ["N", 0.4504, 0.1672, 0.8083], ["O", 0.4045, 0.8386, 0.8352]]}, "structure_after_r2scan": {"lattice_angstrom": [[11.397, 0.135, -0.034], [0.135, 11.001, 0.132], [-0.034, 0.132, 11.389]], "sites_fractional": [["O", 0.1481, 0.9075, 0.9007], ["O", 0.3317, 0.3951, 0.8088], ["Y", 0.5975, 0.1247, 0.9366], ["O", 0.6038, 0.9253, 0.918], ["Y", 0.0457, 0.2887, 0.2263], ["Y", 0.018, 0.6846, 0.1522], ["N", 0.0233, 0.6223, 0.3577], ["Y", 0.2831, 0.7307, 0.7021], ["O", 0.4307, 0.739, 0.5754], ["O", 0.0849, 0.4078, 0.0715], ["Si", 0.62, 0.1086, 0.4234], ["O", 0.7977, 0.7613, 0.8695], ["Y", 0.7748, 0.8739, 0.0298], ["O", 0.6238, 0.604, 0.6038], ["O", 0.7299, 0.6072, 0.0326], ["Si", 0.2861, 0.143, 0.0922], ["Si", 0.2575, 0.9426, 0.4838], ["Y", 0.0089, 0.7528, 0.8446], ["O", 0.3938, 0.468, 0.1647], ["Y", 0.8416, 0.2398, 0.4711], ["O", 0.7213, 0.3588, 0.573], ["Y", 0.31, 0.2014, 0.4156], ["Y", 0.7843, 0.8996, 0.6437], ["Si", 0.4, 0.2836, 0.8916], ["O", 0.7883, 0.585, 0.4289], ["O", 0.1122, 0.8695, 0.2035], ["O", 0.6258, 0.9898, 0.337], ["O", 0.4737, 0.3932, 0.6188], ["N", 0.166, 0.066, 0.4598], ["N", 0.85, 0.0676, 0.0195], ["Y", 0.7194, 0.7984, 0.3301], ["N", 0.6738, 0.2272, 0.3425], ["O", 0.5124, 0.5904, 0.3195], ["Si", 0.5681, 0.7412, 0.5908], ["N", 0.3383, 0.0147, 0.0331], ["O", 0.9789, 0.3454, 0.8679], ["O", 0.1465, 0.1436, 0.132], ["O", 0.4401, 0.3732, 0.3689], ["O", 0.1739, 0.8217, 0.4567], ["O", 0.9337, 0.1462, 0.3086], ["Y", 0.5289, 0.6386, 0.1153], ["Y", 0.582, 0.2201, 0.6537], ["Si", 0.725, 0.6392, 0.8891], ["Si", 0.3401, 0.4159, 0.6599], ["O", 0.9571, 0.1995, 0.6303], ["O", 0.1954, 0.6587, 0.8711], ["O", 0.0085, 0.4851, 0.601], ["Y", 0.5297, 0.2932, 0.1901], ["O", 0.7076, 0.1689, 0.7899], ["Y", 0.7729, 0.0923, 0.2106], ["Y", 0.069, 0.0102, 0.6462], ["O", 0.2877, 0.5673, 0.3594], ["O", 0.9261, 0.3939, 0.3611], ["O", 0.7562, 0.521, 0.8202], ["O", 0.4941, 0.1407, 0.4869], ["O", 0.3984, 0.6301, 0.9872], ["O", 0.8586, 0.3921, 0.0623], ["O", 0.2805, 0.9422, 0.6285], ["Y", 0.0842, 0.3159, 0.7055], ["Si", 0.9753, 0.4337, 0.9804], ["O", 0.9587, 0.8181, 0.0246], ["O", 0.5865, 0.6882, 0.8887], ["O", 0.8684, 0.7154, 0.6567], ["Si", 0.3997, 0.5007, 0.3024], ["O", 0.6556, 0.8147, 0.5046], ["O", 0.5963, 0.1124, 0.1258], ["Y", 0.0517, 0.9862, 0.0441], ["O", 0.5091, 0.3132, 0.979], ["Si", 0.9002, 0.5402, 0.3512], ["Y", 0.0084, 0.7258, 0.5351], ["O", 0.7094, 0.0867, 0.5405], ["Y", 0.5935, 0.4671, 0.4684], ["O", 0.8512, 0.5705, 0.2122], ["O", 0.6337, 0.81, 0.1615], ["O", 0.9161, 0.9706, 0.7629], ["O", 0.1391, 0.1362, 0.7777], ["Y", 0.1494, 0.4772, 0.4601], ["O", 0.3983, 0.7887, 0.1688], ["O", 0.3539, 0.9331, 0.3762], ["Y", 0.4697, 0.9655, 0.2022], ["O", 0.9317, 0.9127, 0.5083], ["Y", 0.8846, 0.1503, 0.838], ["O", 0.8525, 0.9021, 0.2429], ["O", 0.5988, 0.8301, 0.7077], ["O", 0.1974, 0.6541, 0.1243], ["O", 0.972, 0.5787, 0.9618], ["O", 0.1777, 0.3296, 0.3457], ["Y", 0.2879, 0.7936, 0.002], ["Y", 0.8121, 0.5273, 0.6423], ["Y", 0.0257, 0.9706, 0.3483], ["Si", 0.5442, 0.8231, 0.84], ["O", 0.2931, 0.2603, 0.991], ["Si", 0.7718, 0.494, 0.1189], ["O", 0.3647, 0.1709, 0.2137], ["O", 0.2721, 0.5429, 0.6271], ["O", 0.2528, 0.321, 0.5911], ["O", 0.653, 0.4466, 0.1712], ["Y", 0.259, 0.5103, 0.003], ["Y", 0.2996, 0.0321, 0.8234], ["O", 0.1013, 0.7953, 0.6802], ["Y", 0.2598, 0.7565, 0.2933], ["N", 0.445, 0.1711, 0.8034], ["O", 0.4023, 0.8395, 0.8334]]}, "run_times": ["r²SCAN and HSE06 on the channel's crystal in our DFT code (8 atoms): 227 s on 16 vCPUs (AMD EPYC).", "melt, quench and vibrations of the glass with PET-MAD, 6 runs (103 atoms): 1,673 to 2,345 s each on 4 vCPUs (AMD EPYC).", "r²SCAN relaxation of the glass in our DFT code, 6 runs (103 atoms): 147 to 451 s each on 16 vCPUs (AMD EPYC, Intel Xeon).", "levels of the glass in our DFT code, once with HSE06 and twice with dielectric-dependent PBE0, 6 runs (103 atoms): 207 to 325 s each on 16 vCPUs (AMD EPYC, Intel Xeon).", "melt and quench of the insulator on the channel with PET-MAD, 10 runs (232 atoms): 556 to 2,090 s each on 16 vCPUs (AMD EPYC, Intel Xeon).", "r²SCAN relaxation of the stack in our DFT code, 10 runs (232 atoms): 200 to 731 s each on 16 vCPUs (AMD EPYC, Intel Xeon)."]}